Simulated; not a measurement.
{"formula": "Hf3Ga", "space_group": "Cmcm", "property": "relaxed structure and formation energy", "method": {"name": "r²SCAN", "program": "dft", "known_error": "On alloys and other crystals with few anions or none in our tests, it missed measured formation enthalpies by 0.05 eV per atom and volumes by 1.5% on average. Its competing phases and elements may have used any of our builds. Put on one zero, their energies agreed within 0.13 meV per atom in nine of ten, but about one magnetic run in fifty ended in another state."}, "notes": ["A learned potential took the relaxation's first steps, and DFT finished it. No distortion of lower symmetry was looked for, except any that an order of spins or orbitals brings, so the crystal may be unstable against one.", "The values with spin–orbit coupling rest on a further run, with no atom moved. All the others leave it out.", "The hull is built from a list of measured and predicted phases of these elements, in the same method. Most of those were relaxed by a learned potential and then loosely by DFT, which in a few left the potential's cell as it was.", "In our tests the cohesive energies of 22 transition metals missed by 0.4 eV per atom on average, and a compound carries its elements' errors in proportion.", "The states at the Fermi level are averaged over about 0.1 eV.", "A label such as Hf1 counts that element's sites, in the structure's order.", "The formation energy is relative to hcp Hf and α-Ga."], "values": {"formation_energy_eV_per_atom": -0.294, "energy_above_hull_meV_per_atom": 55, "cohesive_energy_eV_per_atom": 5.78, "band_gap_eV": 0.0, "states_at_fermi_level_per_eV_per_atom": 0.96, "unenhanced_sommerfeld_coefficient_mJ_per_K2_per_mol_of_atoms": 2.26, "density_g_per_cm3": 12.26, "volume_Å3_per_atom": 20.5, "magnetic_order": "none", "formation_energy_with_spin_orbit_eV_per_atom": -0.296, "band_gap_with_spin_orbit_eV": 0.0, "states_at_fermi_level_with_spin_orbit_per_eV_per_atom": 0.97, "dimensions_of_bonding": 3, "is_polar": false, "nearest_neighbours_Å": {"Hf–Ga": 2.81}, "neighbours": {"Hf1": "3 Ga (2 at 2.87 and 1 at 3.13 Å) and 10 Hf (4 at 3.17, 4 at 3.28 and 2 at 3.30 Å)", "Hf2": "3 Ga (2 at 2.81 and 1 at 2.93 Å) and 9 Hf at 2.98 to 3.30 Å [anticuboctahedron]", "Ga": "9 Hf at 2.81 to 3.13 Å and 2 Ga at 3.30 Å"}, "lowest_mixture_of_other_formulas": [{"formula": "Hf2Ga", "space_group": "I4/mcm", "share_of_atoms": 0.75, "formation_energy_eV_per_atom": -0.466, "structure_is_from": "the Materials Project"}, {"formula": "Hf", "share_of_atoms": 0.25}], "energy_above_that_mixture_meV_per_atom": 55}, "structure": {"cell": {"a": 3.302, "b": 10.947, "c": 9.072}, "sites": [["Hf", "4c", 0, 0.0509, 0.25], ["Hf", "8f", 0, 0.3662, 0.0315], ["Ga", "4c", 0, 0.765, 0.25]], "relaxed_in": "r²SCAN", "before_relaxation": {"source": "a calculated one from the Alexandria database", "space_group": "Cmcm", "cell": {"a": 3.288, "b": 10.974, "c": 9.178}, "sites": [["Hf", "4c", 0, 0.0488, 0.25], ["Hf", "8f", 0, 0.3666, 0.0291], ["Ga", "4c", 0, 0.7658, 0.25]]}}, "notes_on_the_results": {"notes": ["Another structure of this formula, one from the Materials Project in space group I4/mmm, lies 47 meV per atom above the crystal.", "No lower state came from starting with parallel or opposed spins. The first, coarse run had moments, which died in the relaxation."]}, "run_times": {"relaxation_and_ground_state": ["The learned potential PET-MAD, first guess at the structure, which DFT may not use (8 atoms): 12 s on 4 vCPUs (Intel Xeon).", "r²SCAN single point, 14 runs (8 atoms): from 24 s (192 k-points, light settings) to 1.9 min (192 k-points, spin-polarised, light settings) on 4 vCPUs, summing to 13 min.", "r²SCAN single point, 4 runs (16 atoms, 96 k-points, spin-polarised, light settings): 13 to 15 s each on 16 vCPUs, summing to 56 s.", "r²SCAN relaxation, 3 runs (8 atoms): from 15 s (576 k-points, 5 steps) to 28 s (288 k-points, spin-polarised, 6 steps) on 16 vCPUs, summing to 64 s.", "r²SCAN single point with band energies (8 atoms, 288 k-points, bands at 238 k-points): 18 s on 16 vCPUs (Intel Xeon).", "r²SCAN single point with density of states (8 atoms, 108 k-points, 864-point k-mesh for the density of states): 24 s on 4 vCPUs (Intel Xeon).", "r²SCAN+SOC single point with density of states (8 atoms, 108 k-points, 864-point k-mesh for the density of states): 25 s on 16 vCPUs (Intel Xeon).", "Together these used 98 vCPU-minutes."]}}